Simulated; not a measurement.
{"formula": "Y5In2O2", "space_group": "Imma", "property": "plasma frequency and Fermi velocity", "method": {"name": "r²SCAN", "program": "The DFT code and BoltzTraP2 26.3.1", "known_error": "In our tests on 28 metals, its plasma frequencies missed the measured ones by 13% in the median and were mostly too high, most of all in the magnets Fe and FeSn, at 1.7 and 2.6 times the measured."}, "notes": ["BoltzTraP2 interpolated the bands from 249 irreducible k-points. The sums over the Fermi surface are at 300 K, without spin–orbit coupling. The plasma frequency is Drude's, unscreened. All electrons are taken to have one mean free path λ, which isn't calculated. Correlations that make electrons heavier are left out."], "structure": {"cell": {"a": 6.734, "b": 18.647, "c": 6.786}, "sites": [["Y", "4c", 0.25, 0.25, 0.25], ["Y", "8g", 0.25, 0.0084, 0.25], ["Y", "8h", 0, 0.1371, 0.9402], ["In", "8h", 0, 0.124, 0.4825], ["O", "4a", 0, 0, 0], ["O", "4e", 0, 0.25, 0.0319]], "relaxed_in": "r²SCAN", "starting_structure": "a calculated one from the Alexandria database"}, "values": {"plasma_frequency_eV": 1.89, "rms_fermi_velocity_1e5_m_per_s": 2.72, "resistivity_times_mean_free_path_1e-16_ohm_m2": 39.2, "lowest_plasma_frequency_eV": 1.58, "highest_plasma_frequency_eV": 2.38, "resistivity_times_mean_free_path_along_best_axis_1e-16_ohm_m2": 25.3, "resistivity_times_mean_free_path_along_worst_axis_1e-16_ohm_m2": 55.4}, "ground_state": {"method": "r²SCAN", "program": "dft", "energy_above_hull_meV_per_atom": 80, "magnetic_order": "none"}, "notes_on_the_results": {"notes": ["The plasma frequency is 2.38 eV along a, 1.60 along c and 1.58 along b, with a root mean square of 1.89. On their own k-mesh, these sums have 0.44 states per eV and atom at the Fermi level.", "The resistivity times λ is 25.3 × 10⁻¹⁶ Ω m² along a, 52.7 along c and 55.4 along b, with a harmonic mean of 39.2."]}, "run_times": {"this_property": ["r²SCAN single point with band energies, 5 runs (18 atoms, 120 k-points): from 15 s (bands at 40 k-points) to 37 s (bands at 320 k-points) on 16 vCPUs (AMD EPYC), summing to 2.2 min.", "BoltzTraP2, band interpolation and Boltzmann transport, 3 runs (18 atoms, 7 bands): from 4 s (40 irreducible k-points) to 4 s (249 irreducible k-points) on 4 vCPUs (AMD EPYC), summing to 12 s.", "Together these used 37 vCPU-minutes."]}}